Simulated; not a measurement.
{"formula": "C5H3CuN5O2", "space_group": "C2/c", "property": "altermagnetism and spin splitting", "method": {"name": "r²SCAN+rVV10", "program": "dft", "known_error": "Its classing of a given order agreed with a second analysis for all 137 antiferromagnets in our tests, so it is as sure as the calculated order and structure."}, "notes": ["The remaining notes are on the crystal's structure and ground state.", "r²SCAN makes azides too stable beside N₂. So an azide can seem stable though the real one would release energy by giving off N₂.", "Without a U, the gap in r²SCAN+rVV10 of a compound with moments on an open d shell can be several times too narrow.", "r²SCAN+rVV10 can choose the wrong magnetic order, or give one to a crystal that really has none."], "structure": {"cell": {"a": 9.862, "b": 11.284, "c": 12.748, "beta": 99.28}, "sites": [["Cu", "4e", 0, 0.1054, 0.25], ["Cu", "4e", 0, 0.8224, 0.25], ["C", "8f", 0.0441, 0.2877, 0.0858], ["C", "8f", 0.1237, 0.3661, 0.0384], ["C", "8f", 0.2113, 0.3156, 0.683], ["C", "8f", 0.2293, 0.2453, 0.2135], ["C", "8f", 0.2609, 0.3773, 0.0825], ["O", "8f", 0.0863, 0.2953, 0.6503], ["O", "8f", 0.2083, 0.1232, 0.3601], ["N", "8f", 0.0599, 0.0232, 0.6579], ["N", "8f", 0.0978, 0.2283, 0.1738], ["N", "8f", 0.1796, 0.0283, 0.6495], ["N", "8f", 0.1869, 0.1844, 0.8306], ["N", "8f", 0.2059, 0.4631, 0.3579], ["H", "8f", 0.0628, 0.2712, 0.4459], ["H", "8f", 0.0809, 0.4141, 0.9675], ["H", "8f", 0.1687, 0.0647, 0.9498]], "relaxed_in": "r²SCAN+rVV10", "starting_structure": "a measured one from the Crystallography Open Database"}, "values": {"is_altermagnet": false, "largest_spin_moment_within_a_sphere_μB": 0.63}, "ground_state": {"method": "r²SCAN+rVV10", "program": "dft", "energy_above_hull_meV_per_atom": 315, "magnetic_order": "antiferromagnetic"}, "notes_on_the_results": {"notes": ["In the calculated order, spins are parallel out to 3.19 Å, and opposed in all of the Cu1–Cu2 pairs at 5.51 Å and in none at 6.43 Å. An element's sites are numbered as they come in the structure. The real crystal's pattern can be another.", "It isn't an altermagnet, since a translation takes one spin's atoms to the other's, which makes the two spins' bands the same at every k-point. None of the orders that were searched is one.", "The remaining notes are on the crystal's structure and ground state.", "Its volume ends 6% smaller than in the measured structure from which it began. The calculation leaves out thermal and zero-point expansion."]}}